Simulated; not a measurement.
{"material": "amorphous Co₅₅B₂₂Al₁₈Sc₅", "nominal_atomic_percent": {"Al": 18.0, "B": 22.0, "Co": 55.0, "Sc": 5.0}, "how_its_cells_were_made": "The learned potential PET-OMat-S 1.0 cooled 4 melts of about 100 atoms (starting temperature 2500 to 2700 K) at 69 to 73 K/ps, with its pressure corrected to DFT's, to 45% of their starting temperature, and then to 300 K in a few ps. VASP, in r²SCAN at one k-point, with collinear spin from a ferromagnetic start, then relaxed each glass's atoms and volume at 0 K. So fast a quench leaves more disorder than a real glass has, and the composition may really crystallise or unmix.", "cell": "Number 4 of 4. One cell's values scatter about the glass's.", "atoms_in_the_cell": {"Al": 18, "B": 22, "Co": 55, "Sc": 5}, "structure": {"method": "A learned potential's quench, relaxed in r²SCAN by VASP.", "cubic_cell_side_angstrom": 10.198, "positions_angstrom": {"Al": [[2.5, 9.19, 3.04], [4.62, 8.21, 1.01], [8.2, 0.71, 2.4], [2.02, 1.41, 0.46], [7.19, 9.27, 4.35], [5.2, 6.45, 4.56], [2.47, 5.67, 4.1], [6.33, 4.62, 9.68], [0.01, 9.83, 3.86], [0.75, 7.35, 1.86], [2.18, 8.99, 10.19], [7.02, 1.26, 9.97], [1.3, 6.89, 6.28], [6.43, 4.01, 4.28], [5.74, 8.93, 8.98], [1.08, 0.89, 7.25], [9.6, 1.86, 0.54], [6.14, 5.87, 2.12]], "B": [[4.08, 5.54, 8.71], [3.12, 8.42, 6.71], [1.95, 3.52, 7.81], [5.85, 0.44, 3.13], [2.77, 1.24, 4.08], [8.81, 9.43, 0.66], [8.91, 3.44, 7.94], [0.85, 4.81, 9.46], [9.44, 6.21, 8.93], [1.13, 1.52, 4.94], [0.23, 9.03, 6.11], [7.27, 1.33, 6.26], [9.57, 9.68, 7.62], [4.47, 1.76, 7.58], [7.33, 7.74, 7.99], [0.9, 6.9, 8.5], [9.5, 6.96, 3.46], [7.63, 5.32, 5.61], [10.07, 5.97, 0.38], [4.67, 3.9, 0.95], [3.16, 4.97, 1.41], [6.74, 8.01, 2.48]], "Co": [[1.04, 7.69, 4.14], [2.94, 2.09, 6.07], [0.49, 2.83, 8.9], [0.01, 4.95, 7.54], [5.69, 2.06, 1.77], [5.76, 6.54, 8.3], [3.26, 2.78, 1.9], [8.11, 9.41, 9.05], [1.38, 8.73, 7.79], [1.26, 1.41, 2.7], [8.71, 1.43, 7.91], [3.59, 7.62, 8.76], [2.02, 4.49, 6.09], [7.57, 9.43, 6.75], [9.3, 7.64, 7.51], [3.36, 7.85, 4.87], [7.89, 5.45, 7.76], [6.58, 9.56, 1.25], [4.4, 4.58, 2.9], [4.35, 0.3, 10.11], [3.16, 6.89, 2.3], [0.4, 9.86, 1.48], [9.16, 0.69, 5.67], [3.57, 10.0, 7.87], [2.25, 5.54, 8.12], [9.63, 2.27, 3.85], [1.96, 3.24, 4.09], [2.85, 3.99, 9.86], [5.08, 8.69, 3.28], [5.21, 8.25, 6.66], [8.98, 4.42, 9.8], [10.12, 7.98, 9.89], [3.99, 0.51, 2.2], [7.15, 7.12, 6.11], [8.1, 3.38, 6.03], [5.94, 4.84, 6.64], [4.03, 3.8, 7.62], [4.55, 5.89, 0.37], [4.93, 2.53, 9.67], [6.1, 0.73, 7.8], [7.56, 6.64, 3.83], [4.13, 4.18, 5.22], [2.04, 6.31, 0.19], [6.87, 3.03, 8.12], [0.24, 0.18, 9.33], [4.56, 2.29, 3.91], [8.67, 8.46, 2.43], [0.3, 2.86, 6.27], [5.61, 2.52, 6.13], [7.09, 1.65, 4.25], [1.98, 9.88, 5.42], [8.93, 5.76, 1.96], [9.07, 8.07, 5.09], [3.89, 6.23, 6.64], [2.79, 1.87, 8.58]], "Sc": [[7.86, 3.51, 1.92], [4.67, 0.13, 5.36], [9.82, 4.88, 4.61], [0.86, 4.12, 1.69], [7.61, 7.15, 0.15]]}}, "density": {"method": "The volume that VASP's r²SCAN gave after the learned potential's quench.", "known_error": "Against 31 measured amorphous metals it was 3% high on average, and its root-mean-square error in a change was 9%.", "g_per_cm3": 6.56}}